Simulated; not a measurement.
{"formula": "Y5Pd4Si6", "space_group": "Immm", "property": "relaxed structure and formation energy", "method": {"name": "r²SCAN", "program": "dft", "known_error": "On alloys and other crystals with few anions or none in our tests, it missed measured formation enthalpies by 0.05 eV per atom and volumes by 1.5% on average. Its competing phases and elements may have used any of our builds. Put on one zero, their energies agreed within 0.13 meV per atom in nine of ten, but about one magnetic run in fifty ended in another state."}, "notes": ["A learned potential took the relaxation's first steps, and DFT finished it. No distortion of lower symmetry was looked for, except any that an order of spins or orbitals brings, so the crystal may be unstable against one.", "The hull is built from a list of measured and predicted phases of these elements, in the same method. Most of those were relaxed by a learned potential and then loosely by DFT, which in a few left the potential's cell as it was.", "In our tests the cohesive energies of 22 transition metals missed by 0.4 eV per atom on average, and a compound carries its elements' errors in proportion.", "The states at the Fermi level are averaged over about 0.1 eV.", "A label such as Y1 counts that element's sites, in the structure's order.", "The formation energy is relative to hcp Y (ferromagnetic in r²SCAN, unlike the real metal; the moments lower that metal by about 40 meV per Y atom), fcc Pd (ferromagnetic in r²SCAN, unlike the real metal; the moments lower that metal by about 10 meV per Pd atom) and diamond Si.", "Our list of phases has no other structure of this formula, so none was compared."], "values": {"formation_energy_eV_per_atom": -1.019, "energy_above_hull_meV_per_atom": 0, "cohesive_energy_eV_per_atom": 5.35, "band_gap_eV": 0.0, "states_at_fermi_level_per_eV_per_atom": 0.25, "unenhanced_sommerfeld_coefficient_mJ_per_K2_per_mol_of_atoms": 0.59, "density_g_per_cm3": 6.11, "volume_Å3_per_atom": 18.81, "magnetic_order": "none", "dimensions_of_bonding": 3, "is_polar": false, "nearest_neighbours_Å": {"Si–Si": 2.4, "Pd–Si": 2.49, "Y–Si": 2.85}, "neighbours": {"Y1": "8 Si at 3.23 Å, 4 Pd at 3.47 Å and 4 Y at 3.74 Å", "Y2": "6 Si (2 at 2.87 and 4 at 2.96 Å), 4 Pd at 3.19 Å and 5 Y (1 at 3.44, 2 at 3.58 and 2 at 3.74 Å)", "Y3": "6 Si (2 at 2.85 and 4 at 2.96 Å), 6 Pd (2 at 2.98 and 4 at 3.18 Å) and 2 Y at 3.58 Å", "Pd": "4 Si (2 at 2.49, 1 at 2.54 and 1 at 2.72 Å), 6 Y at 2.98 to 3.47 Å and 2 Pd at 3.13 Å", "Si1": "1 Si at 2.40 Å, 2 Pd at 2.54 Å and 6 Y (2 at 2.85 and 4 at 2.96 Å)", "Si2": "1 Si at 2.42 Å, 3 Pd (2 at 2.49 and 1 at 2.72 Å) and 5 Y (1 at 2.87, 2 at 2.96 and 2 at 3.23 Å) [1 more Y at 3.75 Å]"}, "lowest_mixture_of_other_formulas": [{"formula": "YPdSi", "space_group": "Pmmn", "share_of_atoms": 0.6, "formation_energy_eV_per_atom": -1.052, "structure_is_from": "the Materials Project"}, {"formula": "Y2PdSi3", "space_group": "P6/mmm", "share_of_atoms": 0.4, "formation_energy_eV_per_atom": -0.963, "structure_is_from": "the Materials Project"}], "energy_above_that_mixture_meV_per_atom": -2}, "structure": {"cell": {"a": 4.176, "b": 9.643, "c": 14.01}, "sites": [["Y", "2a", 0, 0, 0], ["Y", "4h", 0, 0.1783, 0.5], ["Y", "4i", 0, 0, 0.276], ["Pd", "8l", 0, 0.2652, 0.1673], ["Si", "4j", 0.5, 0, 0.4143], ["Si", "8l", 0, 0.3747, 0.3463]], "relaxed_in": "r²SCAN", "before_relaxation": {"source": "a guess, made by putting other elements into another crystal's structure, and relaxing or resizing it with learned potentials", "space_group": "Immm", "cell": {"a": 4.169, "b": 9.731, "c": 14.027}, "sites": [["Y", "2a", 0, 0, 0], ["Y", "4h", 0, 0.1788, 0.5], ["Y", "4i", 0, 0, 0.2762], ["Pd", "8l", 0, 0.2671, 0.1705], ["Si", "4j", 0.5, 0, 0.415], ["Si", "8l", 0, 0.3749, 0.3462]]}}, "notes_on_the_results": {"notes": ["The relaxed crystal is itself among the listed phases, one built by analogy with a form of Sc₅Pd₄Si₆.", "No lower state came from starting with parallel spins."]}, "run_times": {"relaxation_and_ground_state": ["The learned potential PET-MAD, first guess at the structure, which DFT may not use (15 atoms): 14 s on 4 vCPUs (AMD EPYC).", "r²SCAN single point, 2 runs (15 atoms): 12 s (135 k-points, light settings) and 20 s (40 k-points, spin-polarised) on 4 vCPUs (AMD EPYC).", "r²SCAN single point, 3 runs (15 atoms): from 7 s (375 k-points) to 11 s (135 k-points, spin-polarised, light settings) on 16 vCPUs (AMD EPYC), summing to 29 s.", "r²SCAN relaxation (15 atoms, 135 k-points, 6 steps): 13 s on 16 vCPUs (AMD EPYC).", "r²SCAN single point with band energies (15 atoms, 160 k-points, bands at 160 k-points): 18 s on 16 vCPUs (AMD EPYC).", "Together these used 19 vCPU-minutes."]}}